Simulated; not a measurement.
{"formula": "YSc2Ni4Ge4", "space_group": "Immm", "property": "electric field gradients and quadrupole couplings", "method": {"name": "r²SCAN", "program": "our DFT code", "known_error": "In our tests on 74 crystals, 83 quadrupole couplings of various elements lay typically 10% from the measured ones, and within 25% four times in five, though small ones can be far off."}, "notes": ["The gradients are for atoms at rest. Vzz is the tensor's principal value of largest size. A coupling is the size of eQVzz/h, for the isotope's tabulated quadrupole moment Q (Stone, IAEA, INDC(NDS)-0833, 2021). A site's number counts its element's sites in the structure's order.", "The gradient at Ni is less sure than the known error says. In our repeats of gradients over 0.3 × 10²¹ V/m² that passed our other checks, our DFT code's and VASP's sizes differed by over a quarter at 17 of 48 sites of Ni and 12 of 44 of Ir, against 4% of all others."], "caution": "Some of these results are doubtful; see the notes after them.", "structure": {"cell": {"a": 3.921, "b": 6.685, "c": 12.952}, "sites": [["Y", "2a", 0, 0, 0], ["Sc", "4j", 0.5, 0, 0.3728], ["Ni", "8l", 0, 0.3035, 0.3214], ["Ge", "4h", 0, 0.1872, 0.5], ["Ge", "4i", 0, 0, 0.2228]], "relaxed_in": "r²SCAN", "starting_structure": "a calculated one from the Open Quantum Materials Database"}, "values": {"sites": {"Y": {"Vzz_1e21_V_per_m2": 1.48, "asymmetry": 0.34}, "Sc": {"Vzz_1e21_V_per_m2": -1.28, "asymmetry": 0.59, "Vzz_axis": "along c", "isotope": "45Sc", "quadrupole_coupling_size_MHz": 6.79, "highest_NQR_line_MHz": 1.4}, "Ni": {"Vzz_1e21_V_per_m2": -2.52, "asymmetry": 0.82, "isotope": "61Ni", "quadrupole_coupling_size_MHz": 9.85, "highest_NQR_line_MHz": 5.45}, "Ge1": {"Vzz_1e21_V_per_m2": 8.43, "asymmetry": 0.18, "isotope": "73Ge", "quadrupole_coupling_size_MHz": 39.9, "highest_NQR_line_MHz": 6.64}, "Ge2": {"Vzz_1e21_V_per_m2": -4.81, "asymmetry": 0.98, "isotope": "73Ge", "quadrupole_coupling_size_MHz": 22.8, "highest_NQR_line_MHz": 3.49}}}, "ground_state": {"method": "r²SCAN", "program": "our DFT code", "energy_above_hull_meV_per_atom": 2, "magnetic_order": "none"}, "notes_on_the_results": {"notes": ["At Y, Ni, Ge1 and Ge2, a coarser mesh of k-points may change the gradient by up to a quarter, or by 0.04 × 10²¹ V/m² where it is small.", "Where the asymmetry is near 1, Vzz's sign and axis say little."]}, "run_times": {"this_property": ["Our DFT code, r²SCAN single point with electric field gradients (11 atoms, 1,080 k-points): 16 s on 16 vCPUs (AMD EPYC).", "Our DFT code, r²SCAN single point with electric field gradients (11 atoms, 540 k-points): 23 s on 4 vCPUs (AMD EPYC).", "Together these used 5.8 vCPU-minutes."]}}